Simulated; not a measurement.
{"formula": "SrZn2SnGe", "space_group": "I4mm", "property": "optical response and colour of a metal", "method": {"name": "r²SCAN", "program": "dft", "known_error": "In our tests on 21 metals, its reflectance near 633 nm missed the measured one by 4 percentage points in the median, but by 19 to 28 in copper, TiN and AuAl₂, and in an earlier test by 38 in VN."}, "notes": ["The spectrum is that of independent particles, without local fields or spin–orbit coupling. The free electrons' damping isn't calculated, but taken as 0.1 eV. The transitions between bands are smeared by 0.1 eV, and their lifetimes, which would smooth peaks and dips, are left out.", "A reflectance is a flat surface's at normal incidence, and the colour is that of its mirror reflection in daylight. They and ε are means over polarisations. The film is free-standing and has that mean ε, and the sunlight is AM1.5G. The sphere is far smaller than the wavelength, and a value for a range is a mean over photon energy.", "The lowest plasmon is taken as the first energy at which ε₁ rises through zero with an ε₂ under 2, or under 5 if that zero is sharp. The strongest peak of energy loss can lie far higher. Over 8 eV ε₁ often grazes zero, so the plasmon can be many eV wide, and another zero could have counted. Its energy hasn't been tested against measurement."], "values": {"unscreened_plasma_energy_of_free_electrons_eV": 3.74, "least_unscreened_plasma_energy_over_polarisations_eV": 2.89, "polarisation_of_plasmon_and_onset": "across c", "lowest_plasmon_eV": 12.92, "interband_onset_eV": null, "reflectance_percent": {"450 nm": 61, "550 nm": 52, "633 nm": 52, "650 nm": 53}, "permittivity_at_633_nm": {"ε1": 5.5, "ε2": 25}, "interband_ε2": {"0.5 eV": 15, "0.75 eV": 14, "1 eV": 16, "1.25 eV": 18, "1.5 eV": 22, "2 eV": 24, "3 eV": 18, "5 eV": 5.8}, "colour_CIELAB": {"L*": 78, "a*": 1, "b*": -7, "C*": 7}, "sunlight_absorbed_by_an_opaque_piece_percent": 46, "daylight_through_a_10_nm_film_percent": 18, "width_of_hyperbolic_range_eV": 0.0, "absorption_of_a_small_sphere_in_water_um2_per_um3": {"400 to 700 nm": 10, "700 to 1350 nm": 4.7}, "mean_interband_ε2_from_800_to_2500_nm": 17}, "structure": {"cell": {"a": 4.534, "c": 10.942}, "sites": [["Sr", "2a", 0, 0, 0], ["Zn", "4b", 0, 0.5, 0.2373], ["Sn", "2a", 0, 0, 0.3732], ["Ge", "2a", 0, 0, 0.6196]], "relaxed_in": "r²SCAN", "starting_structure": "a calculated one from the Open Quantum Materials Database"}, "ground_state": {"method": "r²SCAN", "program": "dft", "energy_above_hull_meV_per_atom": 33, "magnetic_order": "none"}, "notes_on_the_results": {"notes": ["The free electrons' plasma energy is 3.74 eV (4.1 across c and 2.9 along c). The plasmon is given for light polarised across c, where the crystal conducts best. That polarisation's ε₁ first rises through zero at 0.95 eV, but with an ε₂ of 17 that is too damped to count as a plasmon. The lowest zero that is sharp, or has little loss, is the plasmon at 12.92 eV.", "Up to 8 eV, the mean ε₂ of the transitions between bands has local peaks of 28 at 1.8 eV and 29 at 2.5 eV. For light polarised across c, the ε₂ of the transitions between bands is already over 1 at 0.3 eV, the lowest energy that is looked at, so no onset is given. A clear window, in which it stays under 1 just above the plasmon, is looked for only where the plasmon lies under 5 eV.", "At 633 nm, by axis, ε is 7.0 + 18i across c and 2.5 + 38i along c. Depending on the polarisation, it reflects 47% across c and 63% along c, a contrast of 15 points by the unrounded values.", "The absorption of a small sphere of it in water has no strong, clear peak between 0.5 and 5 eV, but rises to 78 μm² per μm³ by 5 eV. The sphere's plasmon needs ε₁ near −3.5 and a small ε₂.", "From 0.52 eV to 0.94 eV, ε₁ is negative for one polarisation and positive for another, and that is the widest of several such stretches. But to count as hyperbolic it has to be larger in size than ε₂ in both, and no such range is 0.05 eV wide. Within that stretch it comes nearest at 0.70 eV, where ε is −19 + 21i across c and 13 + 14i along c."]}, "run_times": {"this_property": ["r²SCAN single point with independent-particle optics (5 atoms, 512 k-points, 70 bands, k·p interpolation between the k-points): 47 s on 4 vCPUs (AMD EPYC)."]}}